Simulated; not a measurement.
{"formula": "Ca2Pd3CuGa4", "space_group": "P-4m2", "property": "relaxed structure and formation energy", "method": {"name": "r²SCAN", "program": "dft", "known_error": "On alloys and other crystals with few anions or none in our tests, it missed measured formation enthalpies by 0.05 eV per atom and volumes by 1.5% on average. Its competing phases and elements may have used any of our builds. Put on one zero, their energies agreed within 0.13 meV per atom in nine of ten, but about one magnetic run in fifty ended in another state."}, "notes": ["A learned potential took the relaxation's first steps, and DFT finished it. No distortion of lower symmetry was looked for, except any that an order of spins or orbitals brings, so the crystal may be unstable against one.", "The hull is built from a list of measured and predicted phases of these elements, in the same method. Most of those were relaxed by a learned potential and then loosely by DFT, which in a few left the potential's cell as it was.", "In our tests the cohesive energies of 22 transition metals missed by 0.4 eV per atom on average, and a compound carries its elements' errors in proportion.", "The states at the Fermi level are averaged over about 0.1 eV.", "A label such as Pd1 counts that element's sites, in the structure's order.", "The formation energy is relative to fcc Ca, fcc Pd (ferromagnetic in r²SCAN, unlike the real metal; the moments lower that metal by about 10 meV per Pd atom), fcc Cu and α-Ga.", "Our list of phases has no other structure of this formula, so none was compared."], "structure": {"cell": {"a": 4.264, "c": 10.229}, "sites": [["Ca", "2g", 0, 0.5, 0.2454], ["Pd", "1a", 0, 0, 0], ["Pd", "2g", 0, 0.5, 0.635], ["Cu", "1b", 0.5, 0.5, 0], ["Ga", "1c", 0.5, 0.5, 0.5], ["Ga", "1d", 0, 0, 0.5], ["Ga", "2g", 0, 0.5, 0.8776]], "relaxed_in": "r²SCAN", "before_relaxation": {"source": "a calculated one from the Alexandria database", "space_group": "P-4m2", "cell": {"a": 4.369, "c": 10.112}, "sites": [["Ca", "2g", 0, 0.5, 0.2431], ["Pd", "1a", 0, 0, 0], ["Pd", "2g", 0, 0.5, 0.6327], ["Cu", "1b", 0.5, 0.5, 0], ["Ga", "1c", 0.5, 0.5, 0.5], ["Ga", "1d", 0, 0, 0.5], ["Ga", "2g", 0, 0.5, 0.8792]]}}, "values": {"formation_energy_eV_per_atom": -0.647, "energy_above_hull_meV_per_atom": 25, "cohesive_energy_eV_per_atom": 3.82, "band_gap_eV": 0.0, "states_at_fermi_level_per_eV_per_atom": 0.46, "unenhanced_sommerfeld_coefficient_mJ_per_K2_per_mol_of_atoms": 1.08, "density_g_per_cm3": 6.62, "volume_Å3_per_atom": 18.6, "magnetic_order": "none", "dimensions_of_bonding": 3, "is_polar": false, "nearest_neighbours_Å": {"Cu–Ga": 2.47, "Pd–Ga": 2.47, "Ca–Pd": 3.25}, "neighbours": {"Ca": "6 Pd (4 at 3.25 and 2 at 3.29 Å), 8 Ga (4 at 3.27 and 4 at 3.37 Å) and 2 Cu at 3.29 Å", "Pd1": "4 Ga at 2.47 Å, 4 Cu at 3.02 Å and 4 Ca at 3.29 Å [distorted cuboctahedron]", "Pd2": "5 Ga (1 at 2.48 and 4 at 2.54 Å) and 4 Ca at 3.25 Å", "Cu": "4 Ga at 2.47 Å, 4 Pd at 3.02 Å and 4 Ca at 3.29 Å [distorted cuboctahedron]", "Ga1 and Ga2": "4 Pd at 2.54 Å, 4 Ga at 3.02 Å and 4 Ca at 3.37 Å [distorted cuboctahedron]", "Ga3": "3 Pd (2 at 2.47 and 1 at 2.48 Å), 2 Cu at 2.47 Å and 4 Ca at 3.27 Å"}, "lowest_mixture_of_other_formulas": [{"formula": "CaPd3Ga2", "space_group": "Imma", "share_of_atoms": 0.556, "formation_energy_eV_per_atom": -0.818, "structure_is_from": "our own calculations"}, {"formula": "CaGa2", "space_group": "P6_3/mmc", "share_of_atoms": 0.156, "formation_energy_eV_per_atom": -0.601, "structure_is_from": "the Materials Project"}, {"formula": "CaCu9Ga4", "space_group": "I4/mcm", "share_of_atoms": 0.156, "formation_energy_eV_per_atom": -0.201, "structure_is_from": "Alexandria"}, {"formula": "Ca2PdGa3", "space_group": "Cm", "share_of_atoms": 0.133, "formation_energy_eV_per_atom": -0.694, "structure_is_from": "Alexandria"}], "energy_above_that_mixture_meV_per_atom": 25}, "notes_on_the_results": {"notes": ["No lower state came from starting with parallel or opposed spins."]}, "run_times": {"relaxation_and_ground_state": ["The learned potential PET-MAD, first guess at the structure, which DFT may not use (10 atoms): 14 s on 4 vCPUs (Intel Xeon).", "r²SCAN single point, 9 runs (10 atoms): from 20 s (192 k-points, light settings) to 56 s (192 k-points, spin-polarised, light settings) on 4 vCPUs (Intel Xeon), summing to 5.1 min.", "r²SCAN single point, 3 runs (20 atoms, spin-polarised, light settings): from 15 s (98 k-points) to 29 s (96 k-points) on 16 vCPUs, summing to 69 s.", "r²SCAN relaxation (10 atoms, 196 k-points, 5 steps): 38 s on 4 vCPUs (Intel Xeon).", "r²SCAN relaxation (10 atoms, 486 k-points, 6 steps): 37 s on 16 vCPUs (Intel Xeon).", "r²SCAN single point with band energies (10 atoms, 256 k-points, bands at 126 k-points): 12 s on 16 vCPUs (AMD EPYC).", "Together these used 55 vCPU-minutes."]}}